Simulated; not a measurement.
{"formula": "Mn2Au6Zn", "space_group": "P4_2/mnm", "property": "relaxed structure and formation energy", "method": {"name": "r²SCAN", "program": "dft", "known_error": "On magnetic metals in our tests, it missed measured formation enthalpies by 0.08 eV per atom and volumes by 2% on average. Its competing phases and elements may have used any of our builds. Put on one zero, their energies agreed within 0.13 meV per atom in nine of ten, but about one magnetic run in fifty ended in another state."}, "notes": ["A learned potential took the relaxation's first steps, and DFT finished it. No distortion of lower symmetry was looked for, except any that an order of spins or orbitals brings, so the crystal may be unstable against one.", "The values with spin–orbit coupling rest on a further run, with no atom moved and the spins started along c. All the others leave it out.", "The hull is built from a list of measured and predicted phases of these elements, in the same method. Most of those were relaxed by a learned potential and then loosely by DFT, which in a few left the potential's cell as it was.", "In our tests the cohesive energies of 22 transition metals missed by 0.4 eV per atom on average, and a compound carries its elements' errors in proportion.", "The states at the Fermi level are averaged over about 0.1 eV.", "A label such as Au1 counts that element's sites, in the structure's order.", "The formation energy is relative to antiferromagnetic δ-Mn (lower in r²SCAN than its usual form), fcc Au and hcp Zn.", "Our list of phases has no other structure of this formula, so none was compared.", "r²SCAN can give a metal moments that are too large, or that the real one lacks, and can choose the wrong order."], "caution": "Some of these results are doubtful; see the notes after them.", "structure": {"cell": {"a": 8.47, "c": 4.16}, "sites": [["Mn", "4f", 0.3119, 0.3119, 0], ["Au", "4g", 0.3605, 0.6395, 0], ["Au", "8i", 0.0182, 0.6756, 0], ["Zn", "2a", 0, 0, 0]], "relaxed_in": "r²SCAN", "before_relaxation": {"source": "a calculated one from the Alexandria database", "space_group": "P4_2/mnm", "cell": {"a": 8.475, "c": 4.239}, "sites": [["Mn", "4f", 0.3121, 0.3121, 0], ["Au", "4g", 0.3597, 0.6403, 0], ["Au", "8i", 0.0182, 0.6758, 0], ["Zn", "2a", 0, 0, 0]]}}, "values": {"formation_energy_eV_per_atom": -0.251, "energy_above_hull_meV_per_atom": 8, "cohesive_energy_eV_per_atom": 3.41, "band_gap_eV": 0.0, "states_at_fermi_level_per_eV_per_atom": 0.27, "unenhanced_sommerfeld_coefficient_mJ_per_K2_per_mol_of_atoms": 0.63, "density_g_per_cm3": 15.1, "volume_Å3_per_atom": 16.58, "magnetic_order": "ferromagnetic", "kind_of_order_is_decided_in_this_method": false, "net_moment_μB_per_formula_unit": 8.81, "formation_energy_with_spin_orbit_eV_per_atom": -0.261, "band_gap_with_spin_orbit_eV": 0.0, "states_at_fermi_level_with_spin_orbit_per_eV_per_atom": 0.27, "dimensions_of_bonding": 3, "is_polar": false, "nearest_neighbours_Å": {"Au–Zn": 2.67, "Mn–Au": 2.78}, "neighbours": {"Mn": "10 Au at 2.78 to 2.93 Å and 2 Zn at 3.07 Å [cuboctahedron]", "Au1": "2 Zn at 2.67 Å, 4 Mn (2 at 2.81 and 2 at 2.93 Å) and 6 Au (2 at 2.92 and 4 at 2.93 Å)", "Au2": "1 Zn at 2.75 Å, 3 Mn (2 at 2.78 and 1 at 2.80 Å) and 8 Au at 2.92 to 2.99 Å [cuboctahedron]", "Zn": "8 Au (4 at 2.67 and 4 at 2.75 Å) and 4 Mn at 3.07 Å [cuboctahedron]"}, "lowest_mixture_of_other_formulas": [{"formula": "MnAu2", "space_group": "I4/mmm", "share_of_atoms": 0.667, "formation_energy_eV_per_atom": -0.299, "structure_is_from": "the Materials Project"}, {"formula": "Au5Zn3", "space_group": "Ibam", "share_of_atoms": 0.222, "formation_energy_eV_per_atom": -0.192, "structure_is_from": "the Materials Project"}, {"formula": "Au3Zn", "space_group": "Cmce", "share_of_atoms": 0.111, "formation_energy_eV_per_atom": -0.149, "structure_is_from": "the Materials Project"}], "energy_above_that_mixture_meV_per_atom": 8}, "notes_on_the_results": {"notes": ["The magnetic order is undecided, since the lowest states are too close to rank with confidence.", "Its electrons could fill whole bands, but these overlap the next by at least 1.89 eV."]}, "run_times": {"relaxation_and_ground_state": ["The learned potential PET-OMat, first guess at the structure, which DFT may not use (18 atoms): 7 s on 4 vCPUs (AMD EPYC).", "r²SCAN single point (18 atoms, 32 k-points, spin-polarised): 30 s on 4 vCPUs (Intel Xeon).", "r²SCAN single point, 19 runs (spin-polarised): from 10 s (18 atoms, 160 k-points, light settings) to 5.8 min (72 atoms, 64 k-points, light settings) on 16 vCPUs, summing to 19 min.", "r²SCAN relaxation (18 atoms, 160 k-points, spin-polarised, 4 steps): 38 s on 16 vCPUs (Intel Xeon).", "r²SCAN single point with band energies (18 atoms, 288 k-points, bands at 103 k-points, spin-polarised): 85 s on 16 vCPUs (Intel Xeon).", "r²SCAN single point with density of states (18 atoms, 64 k-points, 512-point k-mesh for the density of states, spin-polarised): 16 s on 16 vCPUs (AMD EPYC).", "r²SCAN+SOC single point with density of states (18 atoms, 64 k-points, 512-point k-mesh for the density of states): 1.9 min on 16 vCPUs (Intel Xeon).", "Together these used 6.1 vCPU-hours."]}}